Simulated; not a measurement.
{"formula": "Y2(CN2)3", "space_group": "C2/m", "property": "core-level binding energy in X-ray photoemission", "of": {"line": "N 1s"}, "method": {"name": "HSE06 without the valence electrons' spin–orbit coupling, with a core electron taken out of one atom in a supercell of 66 atoms, and the valence electrons relaxed (ΔSCF)", "program": "dft", "known_error": "In our tests without moments, this calculation in HSE06 missed 25 measured lines of B to Ti by 0.45 eV on average, mostly on the low side."}, "notes": ["The hole leaves the supercell charged. The DFT code adds 0.54 eV for its periodic images, with the electrons' permittivity of 3.2 to 6.1 that it gives in r²SCAN.", "Counted from the valence band's top, an energy tells as much of that top as of the atom's charge, and a spectrum that is counted from the Fermi level would lie higher.", "The sites of N are numbered as the structure lists them, and a value without a site is the mean over its atoms.", "The energies are the calculation's own, with no measured line to set their scale. In the supercell, the DFT code's search for a lower state of the electrons was off. Satellites, vibrations and surfaces are left out.", "The remaining notes are on the crystal's structure and ground state.", "The gap in r²SCAN is typically 20 to 30% too narrow, by our tests."], "structure": {"cell": {"a": 14.299, "b": 3.779, "c": 5.219, "beta": 95.94}, "sites": [["Y", "4i", 0.1342, 0, 0.5704], ["C", "2a", 0, 0, 0], ["C", "4i", 0.3284, 0, 0.9057], ["N", "4i", 0.0119, 0, 0.2354], ["N", "4i", 0.31, 0, 0.6682], ["N", "4i", 0.3434, 0, 0.1376]], "relaxed_in": "r²SCAN", "starting_structure": "a calculated one from the Materials Cloud three-dimensional crystals database, as copied in the data set Massive Atomic Diversity"}, "values": {"binding_energy_from_the_valence_band_top_eV": 395.64, "binding_energy_from_the_valence_band_top_by_site_eV": {"N1": 395.4, "N2": 395.74, "N3": 395.77}, "counted_from": "the valence band's top"}, "ground_state": {"method": "r²SCAN", "program": "dft", "energy_above_hull_meV_per_atom": 0, "magnetic_order": "none"}, "notes_on_the_results": {"notes": ["The same calculation in plain r²SCAN gives a mean of 396.65 eV. Part of that difference is the core's own, and alike in all of the element's crystals."]}, "run_times": {"this_property": ["HSE06 single point (11 atoms, 36 k-points): 56 s on 16 vCPUs (Intel Xeon).", "r²SCAN DFPT permittivity and Born charges with their ground state (11 atoms, 144 k-points, 576-point k-mesh for the field's response in a reduced basis): 84 s on 16 vCPUs (AMD EPYC).", "pydefect, image-charge correction: 2 s on 4 vCPUs (AMD EPYC).", "HSE06 ΔSCF core-level binding energy from a ground state and a spin-polarised core-hole run, 3 runs (66 atoms, 6 k-points): 16 to 25 min each on 16 vCPUs, summing to 57 min.", "r²SCAN single point (11 atoms, 36 k-points): 11 s on 4 vCPUs (Intel Xeon).", "r²SCAN ΔSCF core-level binding energy from a ground state and a spin-polarised core-hole run, 3 runs (66 atoms, 6 k-points): 77 s to 1.9 min each on 16 vCPUs (Intel Xeon), summing to 4.8 min.", "Together these used 17 vCPU-hours."]}}